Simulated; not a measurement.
{"formula": "AuZn8Ga2", "space_group": "C2/m", "property": "Mössbauer parameters", "of": {"nucleus": "197Au"}, "method": {"name": "r²SCAN", "program": "dft", "known_error": "Those of linear gold(I) were 11 to 38% too small, and those of square-planar gold(III) up to 1.9 mm/s off, most of all where the measured one is near zero."}, "notes": ["Spin–orbit coupling is left out, which can move the gradients at and beside Au. In our tests it moved some heavy elements' by next to nothing, and Bi's in Bi₂Se₃ by over half.", "The line was fitted to shifts from −1.47 to +2.45 mm/s, so one outside that range may be further off."], "caution": "The crystal's structure or ground state is in some doubt; see the notes after the results.", "values": {"sites": {"Au": {"isomer_shift_mm_per_s": null, "quadrupole_splitting_mm_per_s": 1.07, "Vzz_1e21_V_per_m2": 9.9, "asymmetry": 0.34, "Vzz_axis": "towards a neighbouring Zn"}}}, "structure": {"cell": {"a": 17.158, "b": 4.489, "c": 4.787, "beta": 106.08}, "sites": [["Au", "2a", 0, 0, 0], ["Zn", "4i", 0.0837, 0, 0.6117], ["Zn", "4i", 0.1575, 0, 0.1894], ["Zn", "4i", 0.2495, 0, 0.8438], ["Zn", "4i", 0.4766, 0, 0.7224], ["Ga", "4i", 0.3239, 0, 0.4362]], "relaxed_in": "r²SCAN", "starting_structure": "a calculated one from the Alexandria database"}, "ground_state": {"method": "r²SCAN", "program": "dft", "energy_above_hull_meV_per_atom": 58, "magnetic_order": "none"}, "notes_on_the_results": {"notes": ["The parameters are for atoms at rest. Velocities are for the γ ray of 77.3 keV. The splitting has the sign of eQVzz, for the ground level's tabulated quadrupole moment Q of +547 mb (Stone, IAEA, INDC(NDS)-0833, 2021).", "At Au the isomer shift comes out as +3.38 mm/s.", "By Löwdin's projections in the DFT code, Au's d orbitals hold 9.75 electrons, and dxy + dx²−y² − (dxz + dyz)/2 − dz² is −0.01, with z along the axis of Vzz. These counts move charge from anions to cations, so they compare only between sites with like neighbours, and to about 0.03 electron. A positive imbalance makes Vzz more positive, but uneven p orbitals, which aren't counted, often outweigh it.", "The isomer shift is against a source in Pt, from the density at the nucleus by a straight line that is fitted to the measured shifts of 12 sites. It misses those by nearly a fifth of their range, so the shift isn't given as a value.", "The remaining notes are on the crystal's structure and ground state.", "The crystal's relaxation moved far from the starting structure.", "Started from a learned potential's guess instead, DFT relaxes the crystal into another form, with space group C2/m and 15.68 Å³ per atom, which is 25 meV per atom lower, and which the energy above the hull doesn't count."]}, "run_times": {"this_property": ["r²SCAN single point with electric field gradients (11 atoms, 1,125 k-points): 1.8 min on 4 vCPUs (Intel Xeon).", "r²SCAN single point with electric field gradients on a coarser k-mesh as a check (11 atoms, 512 k-points): 22 s on 4 vCPUs (Intel Xeon).", "r²SCAN single point (11 atoms, 480 k-points): 16 s on 16 vCPUs (AMD EPYC).", "Together these used 13 vCPU-minutes."]}}